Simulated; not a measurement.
{"formula": "Ba2ScGaS5", "space_group": "Cmc2_1", "property": "large polarons", "method": {"name": "r²SCAN+rVV10, by Fröhlich's model and Feynman's solution of it, from the band masses, the Born charges and the vibrations at Γ, with the response to a field in r²SCAN", "program": "dft", "known_error": "In our tests on six simple semiconductors and halides, the electrons' coupling lay within 20% of the value that follows from measurements in five (listed by Devreese, arXiv:cond-mat/0004497) and was half of it in CuCl (whose measured phonon we took from memory), and holes, edges of d or f bands and compounds of Pb, Bi or Po weren't tested."}, "notes": ["Masses are in electron masses, at the polar phonons' energy from each band edge, and α is the Fröhlich coupling. The model leaves out short-range forces, which can trap a carrier whatever its α.", "Here k is in the reciprocal vectors of the cell that is given.", "The remaining notes are on the crystal's structure and ground state.", "The gap in r²SCAN+rVV10 is typically 20 to 30% too narrow, by our tests."], "structure": {"cell": {"a": 3.939, "b": 17.882, "c": 12.702}, "sites": [["Ba", "4a", 0, 0.1199, 0], ["Ba", "4a", 0, 0.1321, 0.3676], ["Sc", "4a", 0, 0.2083, 0.662], ["Ga", "4a", 0, 0.4392, 0.2514], ["S", "4a", 0, 0.0513, 0.6503], ["S", "4a", 0, 0.2945, 0.0319], ["S", "4a", 0, 0.3141, 0.304], ["S", "4a", 0, 0.3449, 0.6809], ["S", "4a", 0, 0.5002, 0.4036]], "relaxed_in": "r²SCAN+rVV10", "starting_structure": "a calculated one from the Alexandria database"}, "values": {"electron_frohlich_coupling": 1.86, "electron_polaron_binding_meV": 61, "electron_polaron_mass_m_e": 0.88, "hole_frohlich_coupling": 2.62, "hole_polaron_binding_meV": 89, "hole_polaron_mass_m_e": 2.7, "mean_longitudinal_polar_phonon_meV": 33}, "ground_state": {"method": "r²SCAN+rVV10", "program": "dft", "energy_above_hull_meV_per_atom": 17, "magnetic_order": "none"}, "notes_on_the_results": {"notes": ["ε∞ is 5.36 and ε₀ is 12.7, and 1/ε∞ − 1/ε₀, as a mean over directions, is 0.108. The longitudinal polar modes that screen most lie between 14 and 48 meV. One mean stands for them only roughly.", "Electrons, at the zone-boundary point k = (0, 1, 0): the conductivity mass is 0.59, and α uses ⟨√m⟩² = 0.66. Summed over the polar modes, α is 1.86, and with a mean phonon of 32 meV the length √(ħ/2mω) is 13.4 Å. The polaron is bound by 61.4 meV, and its mass is 0.88. With the band's anisotropy, the coupling is taken to add to the polaron's mass as α = 2.07 would in a round band. By direction and band, the masses run from about 0.34 to 1.5 or more, so one mass stands for them only roughly.", "Holes, at Γ: the conductivity mass is 1.4, and α uses ⟨√m⟩² = 1.3, over 2 bands. Summed over the polar modes, α is 2.62, and with a mean phonon of 33 meV the length √(ħ/2mω) is 9.3 Å. The polaron is bound by 88.8 meV, and its mass is 2.7. With the band's anisotropy, the coupling is taken to add to the polaron's mass as α = 3.04 would in a round band. The bands' mixing, which is left out, would make the polaron heavier. By direction and band, the masses run from about 0.33 to 5.0 or more, so one mass stands for them only roughly."]}, "run_times": {"this_property": ["r²SCAN+rVV10 finite-difference Γ-point phonons with their ground state (18 atoms, 40 k-points): 3.0 min on 16 vCPUs (AMD EPYC).", "r²SCAN DFPT permittivity and Born charges with their ground state (18 atoms, 40 k-points, further k-points of its own for the field's response): 28 s on 16 vCPUs (AMD EPYC).", "r²SCAN+rVV10 single point with band energies, 2 runs (18 atoms, 24 k-points, bands at 56 k-points): 19 to 21 s each on 16 vCPUs (AMD EPYC).", "Together these used 66 vCPU-minutes."]}}